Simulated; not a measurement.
{"material": "P4/nmm BiOCl(001) on Fm-3m VN(100)", "what": "A dielectric film's permittivity, and the inverse capacitance of its ideal interface, calculated in r²SCAN+rVV10", "check_against_measurements": "The interface capacitance from this method failed its check against measurements, so it is only an ideal, abrupt interface's and shouldn't be taken for a real device's. On six measured capacitors it did worse than guessing, being about 60 m²/F too low for two of amorphous Al₂O₃, for which sapphire stood in, and from 7 too low to 9 too high for the others. The permittivities were far better than guessing, but also missed the bars that were set beforehand: the static one through a few crystals with soft modes, and the electronic one narrowly.", "cell": {"method": "Both lattices are from r²SCAN+rVV10 in VASP, and the electrode is strained to fit the film. This is the pair's smallest fit, whose faces needn't be those that would grow. The learned potential PET-MAD, with D3's dispersion, relaxed 32 placings and chose the endings and how the two lie. r²SCAN+rVV10 in our DFT code then relaxed the stack to 0.01 eV/Å, within any symmetry that it nearly had, and with the electrode's last 3 Å held where that potential left it. The DFT runs have no spin. It wasn't searched for unstable modes, and nothing tests whether the two would react.", "film": {"bulk_lattice_lengths_A": [3.893, 3.893, 7.352], "atoms": 150, "thickness_between_outer_atoms_A": 34.7, "plane_at_the_interface_before_relaxing": "5 Cl"}, "electrode": {"bulk_lattice_lengths_A": [4.099, 4.099, 4.099], "atoms": 90, "thickness_between_outer_atoms_A": 8.4, "plane_at_the_interface_before_relaxing": "9 V and 9 N", "strain_in_the_plane": "+0.1% and +0.1%"}, "shortest_distance_across": "2.90 Å, from the electrode's N to the film's Cl"}, "with_frozen_ions": {"method": "r²SCAN+rVV10, with electrons and then holes drawn in by a charged sheet over the film. The ions are frozen.", "program": "our DFT code", "no_value": "The gate changed the filling of the film's own levels by more than our limit, which is 2% of the added carriers, with both electrons and holes. That says nothing of a real stack's leakage, since this functional's gaps are too narrow and the levels may belong to the film's cut faces."}, "bulk_crystal": {"method": "The dielectric response of the film's bulk crystal in r²SCAN+rVV10, along the film's normal, at 0 K and in a fixed cell", "program": "our DFT code", "known_error": "Against measurements, the electronic value was 5% too high on average (41 crystals). The static one was a median of 5% off (43), but up to 60% too high where a mode is soft, and over three times too high in rutile.", "pressure_at_this_lattice_GPa": -0.1, "static_permittivity": 11.8, "electronic_permittivity": 4.77}, "structure": {"about": "As relaxed above. The first 150 atoms are the film's.", "cell_in_the_plane_A": [[3.893, 7.786], [-7.786, 3.893]], "symbols": "Cl Bi O O Bi Cl Cl Bi O O Bi Cl Cl Bi O O Bi Cl Cl Bi O O Bi Cl Cl Bi O O Bi Cl Cl Bi O O Bi Cl Cl Bi O O Bi Cl Cl Bi O O Bi Cl Cl Bi O O Bi Cl Cl Bi O O Bi Cl Cl Bi O O Bi Cl Cl Bi O O Bi Cl Cl Bi O O Bi Cl Cl Bi O O Bi Cl Cl Bi O O Bi Cl Cl Bi O O Bi Cl Cl Bi O O Bi Cl Cl Bi O O Bi Cl Cl Bi O O Bi Cl Cl Bi O O Bi Cl Cl Bi O O Bi Cl Cl Bi O O Bi Cl Cl Bi O O Bi Cl Cl Bi O O Bi Cl Cl Bi O O Bi Cl V N V N V N V N V N V N V N V N V N V N V N V N V N V N V N V N V N V N V N V N V N V N V N V N V N V N V N V N V N V N V N V N V N V N V N V N V N V N V N V N V N V N V N V N V N", "positions_A": "-1.96 3.89 51.86; -3.90 5.83 50.50; -3.90 3.89 49.25; -1.96 5.83 49.25; -1.96 3.89 48.00; -3.90 5.83 46.66; -1.96 3.89 44.46; -3.90 5.83 43.13; -3.90 3.89 41.88; -1.96 5.83 41.88; -1.96 3.89 40.63; -3.90 5.83 39.29; -1.96 3.89 37.10; -3.90 5.83 35.78; -3.90 3.89 34.52; -1.96 5.83 34.52; -1.96 3.89 33.28; -3.90 5.83 31.93; -1.96 3.89 29.73; -3.90 5.83 28.42; -3.90 3.89 27.16; -1.96 5.83 27.16; -1.96 3.89 25.92; -3.90 5.83 24.56; -1.96 3.89 22.37; -3.90 5.83 21.08; -3.91 3.89 19.80; -1.97 5.84 19.82; -1.96 3.88 18.58; -3.97 5.91 17.13; -1.96 7.78 51.86; -3.90 9.73 50.50; -3.90 7.78 49.25; -1.96 9.73 49.25; -1.96 7.78 48.00; -3.90 9.73 46.66; -1.96 7.78 44.46; -3.90 9.73 43.13; -3.90 7.78 41.88; -1.96 9.73 41.88; -1.96 7.78 40.63; -3.90 9.73 39.29; -1.96 7.78 37.10; -3.90 9.73 35.78; -3.90 7.78 34.52; -1.96 9.73 34.52; -1.96 7.78 33.28; -3.90 9.73 31.93; -1.96 7.78 29.73; -3.90 9.73 28.42; -3.90 7.78 27.16; -1.96 9.73 27.16; -1.96 7.78 25.92; -3.90 9.72 24.56; -1.95 7.78 22.37; -3.91 9.73 21.08; -3.90 7.78 19.81; -1.95 9.73 19.80; -1.97 7.78 18.58; -3.84 9.65 17.13; -5.85 3.89 51.86; -0.01 1.94 50.50; -0.01 -0.01 49.25; -5.85 5.83 49.25; -5.85 3.89 48.00; -0.01 1.94 46.66; -5.85 3.89 44.46; -0.01 1.94 43.13; -0.01 -0.01 41.88; -5.85 5.83 41.88; -5.85 3.89 40.63; -0.01 1.94 39.29; -5.85 3.89 37.10; -0.01 1.94 35.78; -0.01 -0.01 34.52; -5.85 5.83 34.52; -5.85 3.89 33.28; -0.01 1.94 31.93; -5.85 3.89 29.73; -0.01 1.94 28.42; -0.01 -0.01 27.16; -5.85 5.83 27.16; -5.85 3.89 25.92; -0.01 1.94 24.56; -5.85 3.89 22.37; -0.01 1.94 21.08; -3.90 11.67 19.80; -5.86 5.83 19.80; -5.85 3.89 18.58; -0.09 1.88 17.13; 1.94 3.89 51.86; -0.01 5.83 50.50; -0.01 3.89 49.25; 1.94 5.83 49.25; 1.94 3.89 48.00; -0.01 5.83 46.66; 1.94 3.89 44.46; -0.01 5.83 43.13; -0.01 3.89 41.88; 1.94 5.83 41.88; 1.94 3.89 40.63; -0.01 5.83 39.29; 1.94 3.89 37.10; -0.01 5.83 35.78; -0.01 3.89 34.52; 1.94 5.83 34.52; 1.94 3.89 33.28; -0.01 5.83 31.93; 1.94 3.89 29.73; -0.01 5.83 28.42; -0.01 3.89 27.16; 1.94 5.83 27.16; 1.94 3.89 25.92; -0.01 5.83 24.56; 1.93 3.89 22.37; -0.01 5.83 21.07; -0.02 3.87 19.82; 1.95 5.83 19.82; 1.95 3.89 18.58; -0.01 5.83 17.33; 1.94 7.78 51.86; -0.01 9.73 50.50; -0.01 7.78 49.25; -1.96 1.94 49.25; 1.94 7.78 48.00; -0.01 9.73 46.66; 1.94 7.78 44.46; -0.01 9.73 43.13; -0.01 7.78 41.88; -1.96 1.94 41.88; 1.94 7.78 40.63; -0.01 9.73 39.29; 1.94 7.78 37.10; -0.01 9.73 35.78; -0.01 7.78 34.52; -1.96 1.94 34.52; 1.94 7.78 33.28; -0.01 9.73 31.93; 1.94 7.78 29.73; -0.01 9.73 28.42; -0.01 7.78 27.16; -1.96 1.94 27.16; 1.94 7.78 25.92; -0.01 9.73 24.56; 1.93 7.77 22.37; -0.02 9.72 21.08; -0.01 7.80 19.82; -1.96 1.94 19.81; 1.93 7.79 18.58; -3.83 2.00 17.13; -1.96 5.18 6.25; -0.01 5.83 6.00; -0.01 5.83 8.05; -1.96 5.18 8.16; -2.08 5.30 10.23; -0.01 5.83 10.20; -0.01 5.83 12.29; -1.89 5.08 12.21; -1.82 5.14 14.09; -0.01 5.83 14.43; -0.66 7.78 6.25; 1.29 8.43 6.00; 1.29 8.43 8.05; -0.66 7.78 8.16; -0.54 7.90 10.23; 1.37 8.38 10.11; 1.10 8.52 12.12; -0.77 7.72 12.21; -0.71 7.64 14.09; 1.19 8.45 14.26; -3.26 2.59 6.25; -1.31 3.24 6.00; -1.31 3.24 8.05; -3.26 2.59 8.16; -3.24 2.47 10.27; -1.39 3.29 10.11; -1.12 3.15 12.12; -3.18 2.70 12.23; -3.44 2.51 14.11; -1.22 3.22 14.26; 0.64 3.89 6.25; -5.20 8.43 6.00; -5.20 8.43 8.05; 0.64 3.89 8.16; 0.52 3.77 10.23; -5.25 8.35 10.11; -5.11 8.62 12.12; 0.75 3.95 12.21; 0.68 4.02 14.09; -5.18 8.52 14.26; 1.94 6.48 6.25; -3.90 11.02 6.00; -3.90 11.02 8.05; 1.94 6.48 8.16; 2.06 6.37 10.23; -3.89 11.04 10.18; -3.95 10.88 12.25; 1.87 6.59 12.21; 1.80 6.53 14.09; -3.96 11.12 14.32; -0.66 1.29 6.25; -6.50 5.83 6.00; -6.50 5.83 8.05; -0.66 1.29 8.16; -0.67 1.41 10.27; -6.49 5.82 10.18; -6.64 5.88 12.25; -0.73 1.18 12.23; -0.47 1.37 14.11; -6.41 5.89 14.32; -4.55 6.48 6.25; -2.61 7.13 6.00; -2.61 7.13 8.05; -4.55 6.48 8.16; -4.44 6.49 10.27; -2.56 7.21 10.11; -2.70 6.94 12.12; -4.66 6.56 12.23; -4.47 6.29 14.11; -2.62 7.04 14.26; -3.26 9.08 6.25; -1.31 9.73 6.00; -1.31 9.73 8.05; -3.26 9.08 8.16; -3.37 9.07 10.27; -1.32 9.74 10.18; -1.17 9.68 12.25; -3.14 9.00 12.23; -3.34 9.27 14.11; -1.40 9.67 14.32; -5.85 3.89 6.25; -3.90 4.54 6.00; -3.90 4.54 8.05; -5.85 3.89 8.16; -5.85 3.89 10.33; -3.92 4.52 10.18; -3.85 4.68 12.25; -5.85 3.89 12.24; -5.85 3.89 14.06; -3.85 4.44 14.32"}, "run_times": ["structure search with the learned potential PET-MAD and D3 (240 atoms): 854 s on 16 vCPUs (AMD EPYC).", "r²SCAN+rVV10 relaxation of the stack in our DFT code (240 atoms): 848 s on 16 vCPUs (AMD EPYC).", "r²SCAN+rVV10 gating of the stack with frozen ions in our DFT code, 2 runs (240 atoms): 745 to 897 s each on 16 vCPUs (AMD EPYC).", "r²SCAN+rVV10 dielectric response of the bulk crystal in our DFT code (6 atoms): 39 s on 16 vCPUs (AMD EPYC)."]}